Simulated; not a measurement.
{"formula": "Bi", "space_group": "R-3m", "property": "the elastic constants, and the bulk, shear and Young's moduli", "method": {"name": "small strains, starting from the crystal as relaxed in revPBE+D3", "program": "our DFT code", "run_in": "revPBE+D3", "as_run": ["Our DFT code strained the relaxed crystal, in revPBE+D3."], "in_general": "The cell is strained slightly along each independent direction, its atoms are relaxed, and the elastic constants are read from the stresses, in the ground state's own method and magnetic order. The moduli are Hill's means for a dense polycrystal at 0 K. They say how a perfect crystal gives at first, and nothing of when it yields or breaks. Our DFT code, VASP or ABINIT gives the forces and stresses, and our own scripts fit the constants to them. Outside our DFT code they also relax the atoms, and they correct VASP's stress for its cutoff."}, "notes": ["Our DFT code strained the relaxed crystal, in revPBE+D3."], "caution": "Some of these results are doubtful; see the notes after them.", "values": {"bulk_modulus_in_GPa": 43, "shear_modulus_in_GPa": 21, "Young's_modulus_in_GPa": 55}, "structure": {"cell": {"a": 4.513, "c": 11.506}, "sites": [["Bi", "6c", 0, 0, 0.2384]], "relaxed_in": "revPBE+D3", "starting_structure": "a measured one from the Crystallography Open Database"}, "notes_on_the_results": {"notes": ["Elastic constants in GPa (atoms relaxed under strains of about 2%, x along a and y in the plane of a and b): C₁₁ = 87.4, C₁₂ = 24.7, C₁₃ = 31.0, C₃₃ = 50.0, C₄₄ = 24.7, C₁₄ = −15.6.", "A polycrystal, by Hill's mean: bulk modulus 43.0 GPa, shear modulus 21.5 GPa, Young's modulus 55.3 GPa, Poisson's ratio 0.29. The crystal is so anisotropic that the mean is only a rough guide, since Reuss's and Voigt's bounds put the shear modulus between 17.6 and 25.4 GPa."]}, "run_times": {"this_calculation": ["Our DFT code, revPBE+D3 relaxation in a fixed cell for the elastic constants, 4 runs (2 atoms, 18×18×18 k-mesh): from 22 s to 42 s (both of those: 5 steps) on 16 vCPUs (AMD EPYC), summing to 2.4 min."]}}